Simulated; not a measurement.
{"formula": "YRuRh2B", "space_group": "P4/mmm", "property": "Bader charges", "method": {"name": "r²SCAN, with Bader's analysis of the density", "program": "our DFT code", "known_error": "In our tests on over 100 crystals, our DFT code's and VASP's mean charges of an element differed by 0.01 e in the median, and by about 0.3 e at most, in perchlorates, where our DFT code's match a calculation with all the electrons."}, "notes": ["A Bader charge is not an oxidation state: in a salt it's usually smaller, and in an alloy it also counts how the atoms share the space.", "Our own script averages the atoms' charges, and gives any maximum of the density on a bond between two like atoms of a non-metal or metalloid to those atoms.", "Electrons between the atoms, as in an electride, count as an atom's unless the density has a maximum there."], "structure": {"cell": {"a": 4.159, "c": 4.205}, "sites": [["Y", "1a", 0, 0, 0], ["Ru", "1c", 0.5, 0.5, 0], ["Rh", "2e", 0, 0.5, 0.5], ["B", "1d", 0.5, 0.5, 0.5]], "relaxed_in": "r²SCAN", "starting_structure": "a calculated one from the Alexandria database"}, "values": {"mean_charges_e": {"Y": 1.73, "Ru": -0.42, "Rh": -0.57, "B": -0.16}, "mean_basin_volumes_Å3": {"Y": 13.2, "Ru": 17.6, "Rh": 17.6, "B": 6.7}}, "ground_state": {"method": "r²SCAN", "program": "our DFT code", "energy_above_hull_meV_per_atom": 46, "magnetic_order": "none"}, "run_times": {"this_property": ["Our DFT code, r²SCAN single point with Bader charges (5 atoms, 1,152 k-points): 28 s on 4 vCPUs (Intel Xeon)."]}}